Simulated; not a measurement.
{"formula": "Ni9CuSb2", "space_group": "P4/mmm", "property": "Bader charges", "method": {"name": "r²SCAN, with Bader's analysis of the density", "program": "our DFT code", "known_error": "In our tests on over 100 crystals, our DFT code's and VASP's mean charges of an element differed by 0.01 e in the median, and by about 0.3 e at most, in perchlorates, where our DFT code's match a calculation with all the electrons."}, "notes": ["Sites are numbered by element in the order of the structure's list, and are given only where an element's atoms differ by 0.05 e or more.", "A Bader charge is not an oxidation state: in a salt it's usually smaller, and in an alloy it also counts how the atoms share the space.", "Our own script averages the atoms' charges, and gives any maximum of the density on a bond between two like atoms of a non-metal or metalloid to those atoms.", "Electrons between the atoms, as in an electride, count as an atom's unless the density has a maximum there.", "The values leave out spin–orbit coupling.", "The remaining notes are on the crystal's structure and ground state.", "r²SCAN can give a metal moments that are too large, or that the real one lacks, and can choose the wrong order."], "values": {"mean_charges_e": {"Ni": -0.08, "Cu": 0.03, "Sb": 0.34}, "charges_of_unlike_sites_e": {"Ni1": 0.01, "Ni2": -0.09, "Ni3": -0.13, "Ni4": -0.07}, "mean_basin_volumes_Å3": {"Ni": 11.2, "Cu": 10.7, "Sb": 16.0}}, "structure": {"cell": {"a": 3.658, "c": 10.723}, "sites": [["Ni", "1a", 0, 0, 0], ["Ni", "2e", 0, 0.5, 0.5], ["Ni", "2g", 0, 0, 0.332], ["Ni", "4i", 0, 0.5, 0.1534], ["Cu", "1c", 0.5, 0.5, 0], ["Sb", "2h", 0.5, 0.5, 0.3225]], "relaxed_in": "r²SCAN", "starting_structure": "a calculated one from the Alexandria database"}, "ground_state": {"method": "r²SCAN", "program": "our DFT code", "energy_above_hull_meV_per_atom": 36, "magnetic_order": "ferromagnetic"}, "run_times": {"this_property": ["Our DFT code, r²SCAN single point with Bader charges (12 atoms, 784 k-points, spin-polarised): 65 s on 16 vCPUs (AMD EPYC)."]}}